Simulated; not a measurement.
{"formula": "CuP4S3Br", "space_group": "P-1", "property": "Bader charges", "method": {"name": "r²SCAN+rVV10, with Bader's analysis of the density", "program": "our DFT code", "known_error": "In our tests on over 100 crystals, our DFT code's and VASP's mean charges of an element differed by 0.01 e in the median, and by about 0.3 e at most, in perchlorates, where our DFT code's match a calculation with all the electrons."}, "notes": ["Sites are numbered by element in the order of the structure's list, and are given only where an element's atoms differ by 0.05 e or more.", "A Bader charge is not an oxidation state: in a salt it's usually smaller, and in an alloy it also counts how the atoms share the space.", "Our own script averages the atoms' charges, and gives any maximum of the density on a bond between two like atoms of a non-metal or metalloid to those atoms.", "The remaining notes are on the crystal's structure and ground state.", "r²SCAN+rVV10 puts Cu's and Ag's filled d levels too high, so such a compound's gap is typically 0.6 to 1.1 eV too narrow, and can close."], "values": {"mean_charges_e": {"Cu": 0.47, "P": 0.49, "S": -0.62, "Br": -0.55}, "charges_of_unlike_sites_e": {"P1": 0.89, "P2": 0.27, "P3": 0.91, "P4": 0.4, "P5": 0.3, "P6": 0.34, "P7": 0.38, "P8": 0.38}, "mean_basin_volumes_Å3": {"Cu": 14.5, "P": 19.3, "S": 28.1, "Br": 32.1}}, "structure": {"cell": {"a": 6.328, "b": 9.208, "c": 15.535, "alpha": 98.8, "beta": 97.76, "gamma": 106.6}, "sites": [["Cu", "2i", -0.004, 0.1087, 0.292], ["Cu", "2i", 0.3546, 0.6582, 0.582], ["P", "2i", 0.0127, 0.8862, 0.3234], ["P", "2i", 0.1174, 0.1859, 0.1744], ["P", "2i", 0.1386, 0.3598, 0.0057], ["P", "2i", 0.1351, 0.5621, 0.3062], ["P", "2i", 0.154, 0.4468, 0.6215], ["P", "2i", 0.1931, 0.6851, 0.4503], ["P", "2i", 0.3476, 0.1114, 0.0925], ["P", "2i", 0.4661, 0.3443, 0.1865], ["S", "2i", 0.0834, 0.7305, 0.9113], ["S", "2i", 0.1344, 0.7419, 0.2381], ["S", "2i", 0.2219, 0.915, 0.4463], ["S", "2i", 0.2508, 0.1666, 0.9702], ["S", "2i", 0.2845, 0.2759, 0.6596], ["S", "2i", 0.4149, 0.4986, 0.1059], ["Br", "2i", 0.249, 0.3042, 0.4186], ["Br", "2i", 0.3772, 0.8882, 0.6917]], "relaxed_in": "r²SCAN+rVV10", "starting_structure": "a calculated one from the Materials Project"}, "ground_state": {"method": "r²SCAN+rVV10", "program": "our DFT code", "energy_above_hull_meV_per_atom": 0, "magnetic_order": "none"}, "run_times": {"this_property": ["Our DFT code, r²SCAN+rVV10 single point with Bader charges (36 atoms, 64 k-points): 59 s on 16 vCPUs (AMD EPYC)."]}}